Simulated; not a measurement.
{"fragment": "O2", "formula": "O2", "covered_by": "(MeCp)*, 3 in the cell, or 1.6 a nm²", "abbreviations": {"MeCp": "methylcyclopentadienyl, C6H7"}, "face": "Ir(211)", "about": "Part of a network of reactions for the thermal atomic layer deposition of Ir on itself. The slab was cut from the crystal at rev-vdW-DF2's lattice (a = 3.859 Å), and is 8.5 Å thick, with its lowest 50% of atoms held. It has (111) terraces three atoms wide, between (100) steps. In rev-vdW-DF2's tests of this slab with Cl, CO and an adatom, a finer k-mesh than the energies' moved an energy of adsorption by up to 0.008 eV (0.4%), a wider cell (where the site was the same) by 0.009 eV (0.5%), and more held layers by 0.02 eV (1.2%), where the percentages are of those energies' mean size.", "method": "Plane-wave PAW DFT in our DFT code. rev-vdW-DF2 made the structures and vibrations, from starts that learned potentials proposed, and r²SCAN+rVV10, optB88-vdW and RPBE are single points on those structures. optB88-vdW is close kin to rev-vdW-DF2, so their agreement shows little. RPBE has no dispersion, so it binds large fragments too weakly, to the slab and to each other. A star marks what is adsorbed. Energies are electronic, with no zero-point energy unless they say so. PET-MAD ran with D3 dispersion. The slab is Ir120, with its lowest 60 atoms held, in a cell of 1.82 nm² by 25 Å, with a dipole correction. Its k-mesh is 2×2 shifted for structures and 2×2 shifted for energies, which are extrapolated from a Gaussian smearing of 0.2 eV. Each energy had a search for lower electronic states. rev-vdW-DF2's also tested for a magnet, and the other methods have spin only where it found one. In a bond or a structure the slab's atoms are marked (s) and the layer's (l), and z is from the slab's highest atom under the layer alone. Atoms count as bonded within 1.22 times the sum of their covalent radii plus 0.1 Å, and hollows of different stacking aren't told apart. Wavenumbers are with the slab held still, so by the reduced mass the stretch of a bond to one of its atoms is too low, by up to about half where that atom is much the lighter. The layer is held still too, so the stretch of a heavy atom's bond to one of its light atoms can be several times too low. The layer's copies are spectators, and whatever the equation names is added to them. Every structure has that same count, which stay whole on the slab but are arranged anew, and its energy is taken against the layer alone, as its own search arranged it, which needn't be the lowest way. What is added can squeeze the spectators into the rest of a small cell, which can cost more than on a wide face at this coverage. Only a metal atom that is added, bare or in a complex, may bond to spectators, and not if one of its ligands is their like. Any other bond to one counts as another species, and so as another step. Whether such a layer would form, or last at a process's temperature, isn't tested here.", "the_layer_alone_in_rev-vdW-DF2": {"copies_by_their_bonds": {"C to 1 Ir (×5)": 2, "C to 1 Ir (×4)": 1}}, "known_errors": ["Against 9 binding energies of H, O and small molecules on Ru, Rh and Ir, derived from measurements, the mean absolute error was 0.33 eV (29% of the mean size) in rev-vdW-DF2, 0.49 (43%) in r²SCAN+rVV10, 0.33 (29%) in optB88-vdW and 0.29 (25%) in RPBE. In rev-vdW-DF2, all of them were too strong. RPBE's error is mostly that of NH₃ and two alkanes, which it binds too weakly or not at all. In rev-vdW-DF2, 7 differences between them of over 0.2 eV (0.61 on average) were 25% off, and 100% had the right sign. So rev-vdW-DF2 missed our pass mark (0.2 eV and 25%, with differences under 50% off and 85% right in sign). Trends between faces are barely tested. No measured case had a halogen, a precursor or a large ligand, or was on Mo or a compound.", "That check is of clean faces. Among spectators only two values were checked, water's binding among O on Ru and CO's barrier to burning among O on Rh (with 0.44 of a layer, against the measured 0.5), and the mean absolute error was 0.18 eV (20% of the mean size) in rev-vdW-DF2, 0.33 (37%) in r²SCAN+rVV10, 0.18 (21%) in optB88-vdW and 0.27 (30%) in RPBE. These are too few for a pass.", "A lower arrangement may exist. A fragment that is no step's reactant has seldom had such a start.", "Of 161 random states and tops on covered faces, a search twice as long from another seed found one lower by over 0.1 eV for 29 (18%), by 1.12 eV at most, and only a higher one for 25. It found one for 1 of the 2 that had none.", "In 14 random cases with no spin in the narrower cells, VASP's r²SCAN+rVV10 gave the saddles' heights over their two ends within 0.008 eV of this program's on average (1.0% of their mean size), and 0.04 eV at worst."], "search": "The learned potential PET-MAD relaxed 56 starts, and then 32 changes to the lowest. The starts brought the free molecule down onto the layer or into a hole in it, or took its poses from the clean face, so a lower form may lie behind a barrier. Some were set aside, as it broke up (3 starts); it bonded to a spectator (2 starts). Another learned potential relaxed the lowest again. DFT relaxed 4 of the proposed structures.", "reaction": "O2(g) → O2*", "its_energy_eV": {"covered": {"rev-vdW-DF2": -2.66, "r²SCAN+rVV10": -2.61, "optB88-vdW": -2.7, "RPBE": -2.03, "range": "0.67 eV, 27% of their mean size (0.09 eV without RPBE)", "signs": "agree"}}, "in_rev-vdW-DF2": {"bonded": "O to 1 Ir (×2)", "bonds_to_the_slab_Å": {"O1–Ir(s)": [1.92], "O2–Ir(s)": [1.92]}, "own_bonds_Å": {"O1–O2": 1.49}, "bader_charge_e": -0.82, "bader_charges_e": {"O1": -0.4, "O2": -0.42}, "work_function_eV": {"the_layer_alone": 4.12, "with_it": 4.28}, "wavenumbers_cm-1": "83 219 254 279 553 566", "to_the_nearest_spectators_Å": ["O2–H(l) 2.51", "O2–H(l) 3.75", "O1–H(l) 3.97"], "structure_Å": "O1 0.00 0.00 1.76; O2 -0.30 1.46 1.75; Ir(s) -0.33 -0.70 -0.01; Ir(s) -0.88 1.95 -0.01; H(l) -0.03 3.75 2.73; H(l) 2.44 4.01 1.90; H(l) -3.48 -1.67 2.67"}, "notes": ["So that value says nothing of the layer's effect, and isn't given."], "doubts": ["Some of these results are doubtful; see the notes after them."], "notes_on_the_results": {"doubts": ["In rev-vdW-DF2 3 of 4 starts of O2* didn't stay as they were. The lowest of those became 2 O*, 1.24 eV below the given state, which may be short-lived."]}, "run_times": ["a search for a fragment's layers with the learned potential PET-MAD (224 atoms): 5,634 s on 16 vCPUs (AMD EPYC).", "anneals by molecular dynamics, and relaxations with a learned potential, and not DFT (159 atoms): 67 s on one shared H100.", "relaxations with a learned potential, and not DFT, 2 runs (159 to 161 atoms): 1 to 2 s each on one shared H100.", "rev-vdW-DF2 relaxation of a slab in our DFT code, 8 runs (159 to 161 atoms): 487 to 1,583 s each on 16 vCPUs (AMD EPYC, Intel Xeon).", "rev-vdW-DF2 single point on a slab in our DFT code, with a search for lower electronic states, 4 runs (159 to 161 atoms): 77 to 511 s each on 16 vCPUs (AMD EPYC).", "a search for a fragment's poses with the learned potential PET-MAD (122 atoms): 337 s on 16 vCPUs (Intel Xeon).", "a search for a fragment's poses among spectators with the learned potential PET-MAD (161 atoms): 462 s on 16 vCPUs (AMD EPYC).", "r²SCAN+rVV10 single point on a slab in our DFT code, with a search for lower electronic states, 2 runs (159 to 161 atoms): 321 to 339 s each on 16 vCPUs (AMD EPYC).", "optB88-vdW single point on a slab in our DFT code, with a search for lower electronic states, 2 runs (159 to 161 atoms): 155 to 210 s each on 16 vCPUs (Intel Xeon).", "RPBE single point on a slab in our DFT code, with a search for lower electronic states, 2 runs (159 to 161 atoms): 82 to 265 s each on 16 vCPUs (AMD EPYC, Intel Xeon).", "rev-vdW-DF2 force constants of an adsorbate by finite differences in our DFT code (161 atoms): 1,591 s on 16 vCPUs (Intel Xeon)."]}